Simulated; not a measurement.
{"formula": "AgCrO2F2", "space_group": "P2_1/m", "property": "magnetic ground state among collinear orders", "method": {"name": "r²SCAN+U (U = 1 eV on Cr)", "program": "dft", "known_error": "On oxides and halides with a U in our tests, it told rightly whether a magnet has a net moment or is an antiferromagnet in 158 of 184, missed measured ordered moments by 0.3 μB on average, and gave an order to 10 of 11 that really have none. Its competing phases and elements may have used any of our builds. Put on one zero, their energies agreed within 0.13 meV per atom in nine of ten, but about one magnetic run in fifty ended in another state."}, "notes": ["The moments are spins alone, and a site's is that within a sphere whose radius is about 0.4 of its atom's shortest bond.", "A label such as O1 counts that element's sites, in the structure's order."], "caution": "Some of these results are doubtful; see the notes after them.", "values": {"magnetic_order": "antiferromagnetic", "kind_of_order_is_decided_in_this_method": true, "net_moment_μB_per_formula_unit": 0.0, "site_moments_μB": {"Ag": [0.16, -0.16], "Cr": [1.08, -1.08], "O1": [0.28, -0.28]}, "list_of_orders": [{"order": "spins opposed in half of the Cr–Cr pairs at 3.13 Å, all at 3.60 Å, half at 5.16 Å, half at 5.57 Å, 1/4 at 6.65 Å and all at 6.90 Å", "energy_meV_per_magnetic_atom": -14.6}, {"order": "the ground state's order (spins opposed in half of the Cr–Cr pairs at 3.13 Å, all at 3.60 Å, half at 5.16 Å, half at 5.57 Å, 3/4 at 6.65 Å and none at 6.90 Å)", "energy_meV_per_magnetic_atom": -14.4}, {"order": "spins opposed in half of the Cr–Cr pairs at 3.13 Å, all at 3.60 Å, half at 5.16 Å, half at 5.57 Å, 3/4 at 6.65 Å and all at 6.90 Å", "energy_meV_per_magnetic_atom": -14.2}, {"order": "spins opposed in half of the Cr–Cr pairs at 3.13 Å, all at 3.60 Å, half at 5.16 Å, half at 5.57 Å, 1/4 at 6.65 Å and none at 6.90 Å", "energy_meV_per_magnetic_atom": -13.8}, {"order": "parallel spins", "energy_meV_per_magnetic_atom": 0}]}, "structure": {"cell": {"a": 6.669, "b": 3.581, "c": 6.906, "beta": 115.11}, "sites": [["Ag", "2e", 0.1673, 0.25, 0.2524], ["Cr", "2e", 0.3581, 0.25, 0.8021], ["O", "2e", 0.1726, 0.25, 0.5607], ["O", "2e", 0.5861, 0.25, 0.1242], ["F", "2e", 0.1251, 0.25, 0.9021], ["F", "2e", 0.5939, 0.25, 0.7197]], "relaxed_in": "r²SCAN+U (U = 1 eV on Cr)", "starting_structure": "a calculated one from the Open Quantum Materials Database"}, "ground_state": {"method": "r²SCAN+U", "program": "dft", "energy_above_hull_meV_per_atom": 95}, "notes_on_the_results": {"notes": ["By their coarse meshes of k-points, the list's energies can be several meV off.", "Spins are opposed in half of the Cr–Cr pairs at 3.14 Å and in all at 3.58 Å. The pairs that O bridges at over 140° are Cr–O–Cr at 3.58 Å (150°), all opposed.", "This is the lowest state found from 23 collinear starts. The list's distances and energies, per Cr, are from rougher runs with fewer k-points, on the structure relaxed from parallel spins. With the two compared states relaxed and with the full k-points, this state lies 17.0 meV per Cr below parallel spins. The order that is lowest in the list has no final run to set against this one, so the pattern of the opposed spins is in doubt. The list leaves out further states, from +2.9 up.", "In its magnetic order, a distortion shifts atoms by up to 0.01 Å, which is averaged out in the structure that is given.", "The electrons with a U may settle in several states, and this is the lowest that a search found in this cell.", "In our tests on oxides of tetravalent or pentavalent Cr, so narrow a gap in r²SCAN with a U was typically a quarter of HSE06's. So it may be several times too narrow, though the only one that we could set against measurement was too wide."]}}